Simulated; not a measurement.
{"formula": "BaZnGaF7", "space_group": "P2_1/c", "property": "point defect", "of": {"defect": "Zn vacancy"}, "method": {"name": "r²SCAN supercell at one k-point, searched from several starting structures in PBEsol, corrected for its size, and set against HSE06's band edges", "program": "VASP 6.6.1, with our DFT code for the band edges and the permittivity, and pydefect 0.10.1 for the correction"}, "notes": ["Charges from +2 to −2 were calculated, in a supercell of 80 atoms whose images lie 10.1 Å apart. There, at one mean-value k-point, away from Γ, VASP relaxed 43 defect structures with PBEsol, and then, with r²SCAN, the best at each charge that the defect held. A relaxation stops, often at its first step in the second functional, once it is predicted to gain under 4 meV more in the first or 8 meV in the second, and that gain is counted. One that runs out of steps may have up to 50 meV left. The size correction (after Kumagai and Oba) uses a static permittivity of 8.1 to 10.3 by axis.", "Only the nearest neighbours are listed, so longer bonds may be left out.", "The remaining notes are on the crystal's structure and ground state.", "The gap of a halide in r²SCAN is typically 25 to 35% too narrow, by our tests."], "caution": "Some of these results are doubtful; see the notes after them.", "values": {"stable_charges": null, "transition_levels": null, "formation_energy_with_fermi_level_at_valence_band_top_eV": null, "formation_energy_with_fermi_level_in_mid_gap_eV": null}, "structure": {"cell": {"a": 5.381, "b": 10.792, "c": 9.053, "beta": 94.91}, "sites": [["Ba", "4e", 0.2221, 0.1682, 0.0406], ["Zn", "4e", 0.1825, 0.5631, 0.1145], ["Ga", "4e", 0.31, 0.6204, 0.7388], ["F", "4e", 0.0152, 0.5209, 0.7254], ["F", "4e", 0.1106, 0.7329, 0.2096], ["F", "4e", 0.1509, 0.095, 0.5018], ["F", "4e", 0.2886, 0.5919, 0.5304], ["F", "4e", 0.3327, 0.6511, 0.9431], ["F", "4e", 0.4007, 0.2112, 0.7798], ["F", "4e", 0.4997, 0.5294, 0.2376]], "relaxed_in": "r²SCAN", "starting_structure": "a measured one from the Crystallography Open Database"}, "ground_state": {"method": "r²SCAN", "program": "our DFT code", "energy_above_hull_meV_per_atom": 0, "magnetic_order": "none"}, "notes_on_the_results": {"notes": ["The band edges are HSE06's, by our DFT code, 7.4 eV apart. Aligned by the mean electrostatic potential, HSE06's valence-band top lies 1.32 eV below r²SCAN's, and its conduction-band bottom 0.46 eV above r²SCAN's, whose gap is 5.62 eV with the supercell's settings. Unless it is said below, a deep level stays put while those edges move, so its depth changes by that edge's shift.", "The defect's levels aren't settled, since at a charge of +2 a run didn't finish or didn't settle.", "The study goes on without counting those runs of the defect, so none of the numbers below is settled. That leaves no calculated state at a charge of +2, though one there may be stable. It may lie far lower, so any formation energy below may be far too high, and any charge beyond those that were calculated is a guess. As the Fermi level rises through the gap, the defect's charge goes from 0 to −1, then −2. (0/−1) isn't settled: it comes out 0.12 eV above the valence-band top and 7.28 eV below the conduction-band bottom, but would move towards the trapped hole's level by as much as that one is too deep. The crossing (0/−2) doesn't depend on that, and lies 1.63 eV above the valence-band top. (−1/−2) lies 3.15 eV above the valence-band top and 4.25 eV below the conduction-band bottom: its hole traps itself on and around one Zn (one with 6 F neighbours). That comes from the closed shell's own orbital, counted from the band edge, which avoids the self-interaction that spreads such a carrier. This level moves with that edge, so HSE06's shift is no part of its depth.", "At a charge of −2, its 6 nearest F (at first 1.99 to 2.08 Å away) move about 0.2 Å outwards. At a charge of 0, one F atom nearby moves 1.8 Å, into the empty site, and then has 2 F at 1.71 Å. At a charge of −1 the defect has the trapped hole. 52% of its orbital is on one Zn, with 37% in all on two F nearby. The Zn's 6 bonds to F, of 1.89 to 2.21 Å, shorten by between 0.04 and 0.26 Å.", "Formation energy, not settled: −0.10 eV with the Fermi level in mid-gap (4.03 eV at the valence-band top and −7.50 eV at the conduction-band bottom), under the conditions of growth that favour the defect most, with a chemical potential, counted from the element at 0 K, of −5.63 eV for Zn, in equilibrium with F₂ gas at 1000 K and 1 bar and solid BaGaF₅ from the Materials Project. Under the conditions that favour it least, it costs 5.63 eV more. Where the energy is below zero, the defect would form until it had moved the Fermi level.", "At a charge of −1 the defect can capture an electron from the conduction-band bottom, which frees 4.25 eV. Its luminescence isn't settled, since its levels aren't, so these numbers are only for information. The atoms then move, by 2.7 amu^½ Å in mass-weighted distance, and give 1.52 eV to phonons, so the emission peaks at 2.73 eV. Of that relaxation, 0.52 eV is the correction for the cell's size, mostly for the ions' polarisation beyond it. The motion and its forces are only those within the cell. By the forces that set off that motion, the phonons' mean energy is 62 meV, and so the Huang–Rhys factor is 25. That makes the band 0.72 eV wide at half its height in the cold, and 0.79 eV at 300 K. The two states' parabolas cross 1.2 eV up, which is the classical barrier to capture without light. Any error in HSE06's gap passes into these energies.", "At a charge of +2, +1 and 0 at least one starting structure didn't settle, or rearranged the whole cell, and is left out. At a charge of 0 or above, the vacancy's holes can bond the anions around it in many ways. So further starting structures brought those anions together, or moved one towards the empty site. The most promising new structures, if any, were also relaxed in r²SCAN, and count where it finds them clearly lower. A still lower one isn't ruled out."], "on_the_method": {"known_error": "This sort of defect wasn't checked systematically, but donors' levels deeper than 0.1 eV were 0.4 eV from measured ones on average, and anion vacancies' 0.6 eV; formation energies were 0.5 eV off for Schottky and Frenkel pairs, nearly all in halides, and a like calculation of neutral oxygen vacancies was 0.8 eV off."}}, "run_times": {"this_property": ["Our DFT code, r²SCAN single point (40 atoms, 24 k-points): 7 s on 16 vCPUs (AMD EPYC 9R45).", "Our DFT code, HSE06 single point with band energies (40 atoms, 12 k-points, bands at 1 k-point): 6.2 min on 16 vCPUs (Intel Xeon).", "Our DFT code, r²SCAN single point with band energies (40 atoms, 40 k-points, bands at 4 k-points): 14 s on 16 vCPUs (AMD EPYC).", "Our DFT code, r²SCAN DFPT Γ-point phonons, permittivity and Born charges with their ground state (40 atoms, 24 k-points, further k-points of its own for the field's response): 2.0 min on 16 vCPUs (AMD EPYC).", "pydefect, finite-size charge corrections, 26 runs: 2 to 3 s each on 4 vCPUs, summing to 55 s.", "Its runs, timed or not, include those on the perfect crystal, and any on an element, but not those behind its hull of competing phases."]}}